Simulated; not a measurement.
{"formula": "CsRbSnCl4", "space_group": "I4mm", "property": "refractive index and optical absorption", "method": {"name": "r²SCAN+rVV10 by independent particles, moved to HSE06's gap, without excitons, local fields, phonons or spin–orbit coupling", "program": "dft", "known_error": "In our tests on 54 crystals with direct gaps over 1.2 eV, it missed the refractive index measured below the gap by 3% on average, while Abbe numbers were about a quarter too high, and absorption near the edge was often only half the measured."}, "notes": ["The onsets share the error of HSE06's gap. In our tests on 31 oxides and halides of Zn, Cd, Ga, In, Ge, Sn or Sb, HSE06's gap was nearly always narrower than the measured one, by 0.55 eV on average.", "If this is a halide perovskite, its gap with the coupling is far too narrow: in our tests by 0.5 eV with germanium, and in static cubic cells by 1.1 to 2.1 with tin and 1.5 with lead.", "Coordinates of k are in the reciprocal axes of the conventional cell.", "The remaining notes are on the crystal's structure and ground state.", "The gap of a halide in r²SCAN+rVV10 is typically 25 to 35% too narrow, by our tests.", "With spin–orbit coupling a gap in r²SCAN+rVV10 is usually too narrow, so it needn't be nearer the real one than the gap without."], "caution": "Some of these results are doubtful; see the notes after them.", "values": {"refractive_index_at_long_wavelengths": 1.92, "electronic_permittivity": 3.7, "refractive_index_at_589_nm": 2.47, "refractive_index_at_589_nm_by_polarisation": {"across c": 2.72, "along c": 1.85}, "birefringence_at_long_wavelengths": 0.193, "birefringence_at_589_nm": 0.871, "abbe_number": null, "onset_of_direct_absorption_at_1_per_μm_eV": 2.07, "onset_above_band_gap_eV": 0.0, "onset_of_direct_absorption_at_10_per_μm_eV": 2.19, "direct_absorption_at_589_nm_per_μm": 3.7, "efficiency_of_an_ideal_solar_cell_0.5_μm_thick_by_direct_absorption_percent": 21.1}, "structure": {"cell": {"a": 5.468, "c": 16.849}, "sites": [["Cs", "2a", 0, 0, 0], ["Rb", "2a", 0, 0, 0.2783], ["Sn", "2a", 0, 0, 0.641], ["Cl", "2a", 0, 0, 0.4679], ["Cl", "2a", 0, 0, 0.8014], ["Cl", "4b", 0, 0.5, 0.1481]], "relaxed_in": "r²SCAN+rVV10", "starting_structure": "a calculated one from the Alexandria database"}, "ground_state": {"method": "r²SCAN+rVV10", "program": "dft", "energy_above_hull_meV_per_atom": 55, "magnetic_order": "none"}, "notes_on_the_results": {"notes": ["Every transition is moved up by 0.40 eV, which makes the least direct gap 2.07 eV, as in HSE06. That is also its band gap.", "The transition across r²SCAN+rVV10's least direct gap, at the zone-boundary point k = (0.5, 0.5, 0), is allowed: its Kane energy 2|p|²/m is 3.54 eV, as a mean over polarisations (5.3 across c and 0.00 along c). Another strong transition lies only 0.09 eV higher, and isn't counted.", "Some polarisation reaches 1 per μm at 2.07 eV, and at 3.29 eV all of them do, a spread of 1.22 eV. By axis, it is first reached at 2.07 eV across c and 3.29 eV along c.", "Up to 9 eV, the mean ε₂, smoothed by 0.1 eV, has 5 peaks, of which the lowest in energy and the most prominent are 1.9 at 2.3 eV, 2.7 at 3.8 eV, 2.1 at 5.6 eV and 3.0 at 6.6 eV.", "Light of 589 nm lies above the direct gap, so the index there is the real part of a complex one, which we haven't tested and which can change fast with the wavelength. The mean index doesn't rise from 656 nm to 486, where it is 2.15 and 2.02, so it has no Abbe number.", "Sunlight (AM1.5G) offers 13.0 mA/cm² above the band gap of 2.07 eV, of which a film 500 nm thick on a mirror, with no reflection at its front, absorbs 12.9. With only the radiative loss of a perfect absorber with that gap, a film's efficiency would be 21.1%.", "Spin–orbit coupling, which is left out, narrows the least direct gap by 0.18 eV, and may move the onsets by as much. The absorption at 589 nm could then be much stronger."]}, "run_times": {"this_property": ["HSE06 single point with band energies (7 atoms, 75 k-points, bands at 2 k-points): 28 s on 16 vCPUs (Intel Xeon).", "r²SCAN+rVV10 single point with independent-particle optics (7 atoms, 75 k-points, 74 bands, k·p interpolation between the k-points): 65 s on 4 vCPUs (Intel Xeon).", "r²SCAN+rVV10 single point with independent-particle optics (7 atoms, 75 k-points, 1 k-point for the optics, 15 empty bands): 40 s on 4 vCPUs (Intel Xeon).", "Together these used 14 vCPU-minutes."]}}